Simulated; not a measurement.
{"formula": "Ca2InAlO5", "space_group": "Cmc2_1", "property": "Pockels effect", "method": {"name": "r²SCAN perturbation theory for χ⁽²⁾, the Raman tensors, the Born charges and the vibrations at Γ, in a clamped cell at 0 K and at low optical frequency", "program": "The DFT code, with our own scripts for combining those by Veithen, Gonze and Ghosez's formula", "known_error": "In our tests on ten bulk crystals with gaps over 1.5 eV in r²SCAN, a main entry was typically 16% from the measured one and 0.6 to 1.3 times it, but three or four times off against films of AlN and GaN, and other entries were rougher."}, "notes": ["r is in Voigt's notation, with x, y and z along a, b and c. Symmetry gives the entries that aren't listed, and all change sign in the inverted crystal.", "Each largest value is over all polarisations of the light and directions of the field. The field's sense, which isn't given, is the one that makes r positive, and its parts' signs follow that.", "A field E changes the refractive index n by −n³rE/2.", "The remaining notes are on the crystal's structure and ground state.", "The gap in r²SCAN is typically 20 to 30% too narrow, by our tests."], "structure": {"cell": {"a": 3.238, "b": 12.924, "c": 10.395}, "sites": [["Ca", "4a", 0, 0.094, 0], ["Ca", "4a", 0, 0.1472, 0.372], ["In", "4a", 0, 0.2156, 0.6545], ["Al", "4a", 0, 0.4749, 0.2334], ["O", "4a", 0, 0.0447, 0.6563], ["O", "4a", 0, 0.2748, 0.0123], ["O", "4a", 0, 0.3232, 0.2845], ["O", "4a", 0, 0.3802, 0.6815], ["O", "4a", 0, 0.49, 0.8981]], "relaxed_in": "r²SCAN", "starting_structure": "a calculated one from the Alexandria database"}, "values": {"largest_r_pm_per_V": 1.77, "largest_n3r_pm_per_V": 11.6, "largest_n3r_over_the_permittivity_along_the_field_pm_per_V": 0.83, "of_the_largest_r": {"light_polarised": "along c", "field": "along c", "electrons_part_pm_per_V": 0.11, "ions_part_pm_per_V": 1.67, "clamped_permittivity_along_the_field": 14.0, "vibrations_that_give_most": [{"frequency_cm-1": 228, "part_pm_per_V": 1.0, "kinetic_energy": "55% on Ca and 30% on O"}, {"frequency_cm-1": 94, "part_pm_per_V": 0.51, "kinetic_energy": "57% on In, 20% on O, 13% on Al and 10% on Ca"}]}, "r_pm_per_V": {"r33": 1.77, "r13": 0.62, "r23": -0.05, "r42": -0.04, "r51": 0.0}, "electrons_parts_pm_per_V": {"r33": 0.11, "r13": 0.21, "r23": -0.26, "r42": -0.27, "r51": 0.23}, "ions_parts_pm_per_V": {"r33": 1.67, "r13": 0.41, "r23": 0.22, "r42": 0.24, "r51": -0.23}, "refractive_indices_for_light_polarised": {"along a": 1.924, "along b": 1.909, "along c": 1.868}}, "ground_state": {"method": "r²SCAN", "program": "dft", "energy_above_hull_meV_per_atom": 56, "magnetic_order": "none"}, "notes_on_the_results": {"notes": ["The electrons' response keeps r²SCAN's own gap, which is about 3.7 eV on its k-mesh, though a mesh can miss the band edges. The cell is clamped, as above its acoustic resonances, so the part that a piezoelectric strain adds is left out.", "The product n³r is largest for about the same light and field as r.", "The ratio of n³r to the clamped permittivity along the field is largest for about the same light and field as r."]}, "run_times": {"this_property": ["r²SCAN DFPT Raman tensors and χ⁽²⁾ with their ground state (18 atoms, 50 k-points, 147-point k-mesh for the density and further k-points of its own for the field's response): 2.3 min on 16 vCPUs (Intel Xeon).", "r²SCAN DFPT Γ-point phonons, permittivity and Born charges with their ground state (18 atoms, 81 k-points, further k-points of its own for the field's response): 53 s on 16 vCPUs (Intel Xeon).", "Together these used 51 vCPU-minutes."]}}